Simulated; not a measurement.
{"formula": "Hf5Ru6Ga", "space_group": "Immm", "property": "Mössbauer parameters", "of": {"nucleus": "99Ru"}, "method": {"name": "r²SCAN", "program": "dft", "known_error": "In our tests its isomer shifts missed 11 measured ones by 0.06 mm/s on average, of a range of 1.9."}, "notes": ["The parameters are for atoms at rest. Velocities are for the γ ray of 89.4 keV. The coupling is eQVzz, for the excited level's tabulated quadrupole moment Q of +231 mb (Stone, IAEA, INDC(NDS)-0833, 2021). A site's number counts its element's sites in the structure's order.", "The isomer shift is against Ru metal, from the density at the nucleus by a straight line that is fitted to the measured shifts of 11 sites. Four of those are complex ions, which we calculated in salts of our own choice. We haven't compared this nucleus's calculated couplings with measured ones.", "Spin–orbit coupling is left out, which can move the gradients at and beside Hf. In our tests it moved some heavy elements' by next to nothing, and Bi's in Bi₂Se₃ by over half.", "Where the asymmetry is near 1, the signs and Vzz's axis say little."], "structure": {"cell": {"a": 4.51, "b": 6.405, "c": 13.537}, "sites": [["Hf", "2a", 0, 0, 0], ["Hf", "4i", 0, 0, 0.341], ["Hf", "4j", 0.5, 0, 0.1686], ["Ru", "4h", 0, 0.2528, 0.5], ["Ru", "8l", 0, 0.2496, 0.1668], ["Ga", "2d", 0.5, 0, 0.5]], "relaxed_in": "r²SCAN", "starting_structure": "a guess, made by putting other elements into another crystal's structure, and relaxing or resizing it with learned potentials"}, "values": {"sites": {"Ru1": {"isomer_shift_mm_per_s": -0.26, "quadrupole_coupling_mm_per_s": 0.2, "Vzz_1e21_V_per_m2": 2.63, "asymmetry": 0.95, "Vzz_axis": "along c"}, "Ru2": {"isomer_shift_mm_per_s": -0.18, "quadrupole_coupling_mm_per_s": -0.13, "Vzz_1e21_V_per_m2": -1.74, "asymmetry": 0.31, "Vzz_axis": "along its bonds to Ga and Hf"}}, "mean_isomer_shift_mm_per_s": -0.21}, "ground_state": {"method": "r²SCAN", "program": "dft", "energy_above_hull_meV_per_atom": 0, "magnetic_order": "none"}, "notes_on_the_results": {"notes": ["By Löwdin's projections, Ru1's d orbitals hold 7.46 electrons, and dxy + dx²−y² − (dxz + dyz)/2 − dz² is +0.02, with z along the axis of Vzz; Ru2's d orbitals hold 7.43 electrons, and dxy + dx²−y² − (dxz + dyz)/2 − dz² is −0.01, with z along the axis of Vzz. These counts move charge from anions to cations, so they compare only between sites with like neighbours, and to about 0.03 electron. A positive imbalance makes Vzz more positive, but uneven p orbitals, which aren't counted, often outweigh it."]}, "run_times": {"this_property": ["r²SCAN single point with electric field gradients, 2 runs (12 atoms): 16 s (480 k-points) and 26 s (960 k-points) on 16 vCPUs (AMD EPYC).", "r²SCAN single point (12 atoms, 480 k-points): 23 s on 16 vCPUs (AMD EPYC).", "Together these used 17 vCPU-minutes."]}}